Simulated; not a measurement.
{"series": "dissociative adsorption, as a guest atom changes (reaction: SiH₃CH₃(g) → SiH₂CH₃* + H*; crystal: Si; face: (001)-2×1; cover of the other sites: none; at the two atoms of one dimer (bare Si and bare Si))", "what_changes": "a guest atom", "about": "These values are gathered from the members' own records, and the series may have further members that aren't given here. A pair of members is compared in the methods that have both. The methods disagree on it if two put it in opposite orders, each by more than any stated margin, and it's otherwise too close to tell if one is within that margin. Signs are counted likewise. A percentage is null where the mean size is within the margin. Agreement between methods doesn't show that they're right.", "quantities": [{"quantity": "the barrier from the lowest earlier minimum on the surface to the saddle, in eV"}, {"quantity": "the largest rise on the whole way from the reactants to the products, any desorption included, in eV"}, {"quantity": "the saddle's energy from the gas, in eV"}, {"quantity": "the adsorption energy, in eV", "methods_and_checks": ["Plane-wave PAW DFT on slabs in the DFT code, with no zero-point terms. A learned potential proposed the structures, r²SCAN+rVV10 converged them, and any other method is a single point on those. This sort of step missed our check against measurements. Against 3 measured activation energies of hydrides' and HCl's sticking on Si(001) and Ge(001), with zero-point terms added and the lowest of our mechanisms for each, r²SCAN+rVV10 was off by 0.33 eV on average (98% of their mean size), and too low in each. On the same structures the error was 0.26 eV (77%) in HSE06-D3(BJ), 0.21 eV (62%) in rev-vdW-DF2, 0.19 eV (57%) in RPBE. An apparent activation energy of sticking is only a rough measure of the saddle's energy from the gas. RPBE has no dispersion term, so can put a state that dispersion binds, as it does a large adsorbed molecule, far too high. The methods' agreement is therefore also counted without it."], "members": [{"member": "none", "r²SCAN+rVV10": -0.61, "HSE06-D3(BJ)": -0.73, "rev-vdW-DF2": -0.56, "RPBE": 0.07}, {"member": "with one As atom in the nearest like top site that isn't bonded to the site", "note": "Its own record lists a doubt.", "r²SCAN+rVV10": -0.54, "HSE06-D3(BJ)": -0.64, "rev-vdW-DF2": -0.48, "RPBE": -0.02}, {"member": "with one As atom just under the site", "note": "Its own record lists a doubt. The program warned of one of its states in HSE06-D3(BJ).", "r²SCAN+rVV10": -0.56, "HSE06-D3(BJ)": -0.7, "rev-vdW-DF2": -0.51, "RPBE": 0.14}, {"member": "with one C atom in the nearest like top site that isn't bonded to the site", "r²SCAN+rVV10": -0.58, "HSE06-D3(BJ)": -0.65, "rev-vdW-DF2": -0.51, "RPBE": -0.05}, {"member": "with one C atom just under the site", "note": "Its own record lists a doubt.", "r²SCAN+rVV10": -0.57, "HSE06-D3(BJ)": -0.76, "rev-vdW-DF2": -0.56, "RPBE": -0.05}, {"member": "with one Ga atom in the nearest like top site that isn't bonded to the site", "r²SCAN+rVV10": -0.5, "HSE06-D3(BJ)": -0.62, "rev-vdW-DF2": -0.45, "RPBE": -0.01}, {"member": "with one Ga atom just under the site", "note": "Its own record lists a doubt.", "r²SCAN+rVV10": -0.6, "HSE06-D3(BJ)": -0.73, "rev-vdW-DF2": -0.54, "RPBE": 0.09}, {"member": "with one Ge atom in the nearest like top site that isn't bonded to the site", "r²SCAN+rVV10": -0.66, "HSE06-D3(BJ)": -0.77, "rev-vdW-DF2": -0.59, "RPBE": 0.04}, {"member": "with one Ge atom just under the site", "r²SCAN+rVV10": -0.62, "HSE06-D3(BJ)": -0.75, "rev-vdW-DF2": -0.56, "RPBE": 0.07}, {"member": "with one P atom in the nearest like top site that isn't bonded to the site", "r²SCAN+rVV10": -0.62, "HSE06-D3(BJ)": -0.74, "rev-vdW-DF2": -0.56, "RPBE": 0.06}, {"member": "with one P atom just under the site", "note": "The program warned of one of its states in HSE06-D3(BJ).", "r²SCAN+rVV10": -0.54, "HSE06-D3(BJ)": -0.68, "rev-vdW-DF2": -0.45, "RPBE": 0.03}, {"member": "with one Sb atom in the nearest like top site that isn't bonded to the site", "r²SCAN+rVV10": -0.54, "HSE06-D3(BJ)": -0.66, "rev-vdW-DF2": -0.48, "RPBE": -0.02}, {"member": "with one Sb atom just under the site", "note": "Its own record lists a doubt. The program warned of one of its states in HSE06-D3(BJ).", "r²SCAN+rVV10": -0.59, "HSE06-D3(BJ)": -0.74, "rev-vdW-DF2": -0.46, "RPBE": -0.03}, {"member": "with one Sn atom in the nearest like top site that isn't bonded to the site", "r²SCAN+rVV10": -0.66, "HSE06-D3(BJ)": -0.75, "rev-vdW-DF2": -0.58, "RPBE": -0.05}, {"member": "with one Sn atom just under the site", "r²SCAN+rVV10": -0.6, "HSE06-D3(BJ)": -0.74, "rev-vdW-DF2": -0.55, "RPBE": 0.08}], "agreement": {"margin": 0.03, "all methods but RPBE": {"on_each_member's_sign": {"agree": 15, "disagree": 0}, "on_each_pair's_order": {"agree": 40, "disagree": 2, "too_close_to_tell": 63}}, "all methods": {"on_each_member's_sign": {"agree": 3, "disagree": 7, "too_close_to_tell": 5}, "on_each_pair's_order": {"agree": 9, "disagree": 47, "too_close_to_tell": 49}}, "HSE06-D3(BJ) against r²SCAN+rVV10": {"on_each_member's_sign": {"agree": 15, "disagree": 0}, "on_each_pair's_order": {"agree": 47, "disagree": 0, "too_close_to_tell": 58}, "mean_difference": -0.125, "mean_absolute_difference_as_percent_of_the_mean_size": 21.3, "mean_absolute_difference_in_changes_between_members_as_percent_of_their_mean_size": 57.7}, "rev-vdW-DF2 against r²SCAN+rVV10": {"on_each_member's_sign": {"agree": 15, "disagree": 0}, "on_each_pair's_order": {"agree": 47, "disagree": 0, "too_close_to_tell": 58}, "mean_difference": 0.0633, "mean_absolute_difference_as_percent_of_the_mean_size": 10.8, "mean_absolute_difference_in_changes_between_members_as_percent_of_their_mean_size": 49.1}, "RPBE against r²SCAN+rVV10": {"on_each_member's_sign": {"agree": 3, "disagree": 7, "too_close_to_tell": 5}, "on_each_pair's_order": {"agree": 20, "disagree": 32, "too_close_to_tell": 53}, "mean_difference": 0.609, "mean_absolute_difference_as_percent_of_the_mean_size": 104.0, "mean_absolute_difference_in_changes_between_members_as_percent_of_their_mean_size": 174.9}}}, {"quantity": "the reaction energy, in eV", "methods_and_checks": ["Plane-wave PAW DFT on slabs in the DFT code, with no zero-point terms. A learned potential proposed the structures, r²SCAN+rVV10 converged them, and any other method is a single point on those. This sort of step missed our check against measurements. Against 3 measured activation energies of hydrides' and HCl's sticking on Si(001) and Ge(001), with zero-point terms added and the lowest of our mechanisms for each, r²SCAN+rVV10 was off by 0.33 eV on average (98% of their mean size), and too low in each. On the same structures the error was 0.26 eV (77%) in HSE06-D3(BJ), 0.21 eV (62%) in rev-vdW-DF2, 0.19 eV (57%) in RPBE. An apparent activation energy of sticking is only a rough measure of the saddle's energy from the gas. RPBE has no dispersion term, so can put a state that dispersion binds, as it does a large adsorbed molecule, far too high. The methods' agreement is therefore also counted without it."], "members": [{"member": "none", "r²SCAN+rVV10": -2.34, "HSE06-D3(BJ)": -2.41, "rev-vdW-DF2": -2.12, "RPBE": -1.67}, {"member": "with one As atom in the nearest like top site that isn't bonded to the site", "note": "Its own record lists a doubt. In RPBE another of its products lies lower.", "r²SCAN+rVV10": -2.43, "HSE06-D3(BJ)": -2.54, "rev-vdW-DF2": -2.21, "RPBE": -1.68}, {"member": "with one As atom just under the site", "note": "Its own record lists a doubt. The program warned of one of its states in HSE06-D3(BJ).", "r²SCAN+rVV10": -2.42, "HSE06-D3(BJ)": -2.57, "rev-vdW-DF2": -2.12, "RPBE": -1.57}, {"member": "with one C atom in the nearest like top site that isn't bonded to the site", "r²SCAN+rVV10": -2.37, "HSE06-D3(BJ)": -2.43, "rev-vdW-DF2": -2.14, "RPBE": -1.71}, {"member": "with one C atom just under the site", "note": "Its own record lists a doubt.", "r²SCAN+rVV10": -2.45, "HSE06-D3(BJ)": -2.61, "rev-vdW-DF2": -2.24, "RPBE": -1.81}, {"member": "with one Ga atom in the nearest like top site that isn't bonded to the site", "r²SCAN+rVV10": -2.39, "HSE06-D3(BJ)": -2.49, "rev-vdW-DF2": -2.16, "RPBE": -1.64}, {"member": "with one Ga atom just under the site", "note": "Its own record lists a doubt.", "r²SCAN+rVV10": -2.31, "HSE06-D3(BJ)": -2.4, "rev-vdW-DF2": -2.07, "RPBE": -1.62}, {"member": "with one Ge atom in the nearest like top site that isn't bonded to the site", "r²SCAN+rVV10": -2.32, "HSE06-D3(BJ)": -2.4, "rev-vdW-DF2": -2.1, "RPBE": -1.63}, {"member": "with one Ge atom just under the site", "r²SCAN+rVV10": -2.36, "HSE06-D3(BJ)": -2.43, "rev-vdW-DF2": -2.12, "RPBE": -1.67}, {"member": "with one P atom in the nearest like top site that isn't bonded to the site", "r²SCAN+rVV10": -2.39, "HSE06-D3(BJ)": -2.48, "rev-vdW-DF2": -2.17, "RPBE": -1.75}, {"member": "with one P atom just under the site", "note": "The program warned of one of its states in HSE06-D3(BJ).", "r²SCAN+rVV10": -2.4, "HSE06-D3(BJ)": -2.52, "rev-vdW-DF2": -2.12, "RPBE": -1.68}, {"member": "with one Sb atom in the nearest like top site that isn't bonded to the site", "r²SCAN+rVV10": -2.44, "HSE06-D3(BJ)": -2.54, "rev-vdW-DF2": -2.2, "RPBE": -1.68}, {"member": "with one Sb atom just under the site", "note": "Its own record lists a doubt. The program warned of one of its states in HSE06-D3(BJ).", "r²SCAN+rVV10": -2.41, "HSE06-D3(BJ)": -2.53, "rev-vdW-DF2": -2.12, "RPBE": -1.68}, {"member": "with one Sn atom in the nearest like top site that isn't bonded to the site", "r²SCAN+rVV10": -2.28, "HSE06-D3(BJ)": -2.37, "rev-vdW-DF2": -2.07, "RPBE": -1.6}, {"member": "with one Sn atom just under the site", "r²SCAN+rVV10": -2.33, "HSE06-D3(BJ)": -2.4, "rev-vdW-DF2": -2.09, "RPBE": -1.63}], "agreement": {"margin": 0.03, "all methods but RPBE": {"on_each_member's_sign": {"agree": 15, "disagree": 0}, "on_each_pair's_order": {"agree": 47, "disagree": 5, "too_close_to_tell": 53}}, "all methods": {"on_each_member's_sign": {"agree": 15, "disagree": 0}, "on_each_pair's_order": {"agree": 34, "disagree": 17, "too_close_to_tell": 54}}, "HSE06-D3(BJ) against r²SCAN+rVV10": {"on_each_member's_sign": {"agree": 15, "disagree": 0}, "on_each_pair's_order": {"agree": 62, "disagree": 0, "too_close_to_tell": 43}, "mean_difference": -0.0987, "mean_absolute_difference_as_percent_of_the_mean_size": 4.2, "mean_absolute_difference_in_changes_between_members_as_percent_of_their_mean_size": 54.9}, "rev-vdW-DF2 against r²SCAN+rVV10": {"on_each_member's_sign": {"agree": 15, "disagree": 0}, "on_each_pair's_order": {"agree": 52, "disagree": 0, "too_close_to_tell": 53}, "mean_difference": 0.239, "mean_absolute_difference_as_percent_of_the_mean_size": 10.1, "mean_absolute_difference_in_changes_between_members_as_percent_of_their_mean_size": 50.2}, "RPBE against r²SCAN+rVV10": {"on_each_member's_sign": {"agree": 15, "disagree": 0}, "on_each_pair's_order": {"agree": 43, "disagree": 8, "too_close_to_tell": 54}, "mean_difference": 0.708, "mean_absolute_difference_as_percent_of_the_mean_size": 29.8, "mean_absolute_difference_in_changes_between_members_as_percent_of_their_mean_size": 99.7}}}]}